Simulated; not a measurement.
{"formula": "V4O7", "space_group": "P-1", "property": "relaxed structure and ground state", "method": {"name": "r²SCAN+U (U = 1 eV on V)", "program": "dft", "in_general": "The crystal is relaxed with density functional theory in a plane-wave PAW code, using r²SCAN+U, with spin. That is r²SCAN, a meta-GGA functional, with Dudarev's U of 1.4 eV on Ti, 1 eV on V, 1 eV on Cr, 1.7 eV on Mn, 2.5 eV on Fe, 2.3 eV on Co, 2.4 eV on Ni, 2.7 eV on Mo and 3 eV on W. DFT starts from a learned potential's guess (PET-MAD or PET-OMat) where that lies near the starting structure, and from the starting structure too where the guess goes far. A few collinear magnetic orders are tried wherever a moment survives, and the relaxation keeps the starting symmetry unless such an order, or an order of the orbitals, lowers it. All this is at 0 K, for perfectly ordered crystals, without zero-point energy, spin–orbit coupling or long-range dispersion forces. Each U acts on the metal's d orbitals, made orthogonal to its neighbours' orbitals. Shinagawa et al. fitted the values to oxides' enthalpies and cathodes' voltages (2026, arXiv:2611.35542), and we refitted V's and Fe's to measured enthalpies, since theirs act on other orbitals and are too strong on these. With a U the d electrons can settle in several states. So where a magnetic ion's electrons have a choice of orbitals, or a magnet has little or no gap, the DFT code searches for the lowest state within the cell. Where its orbitals have less symmetry than the crystal, the atoms are free to follow. Bonding puts some charge into orbitals that are formally empty, most often under 0.4 of an electron for each orbital and spin, but up to about 0.75 in those that point at the anions around trivalent or tetravalent Mn or Ni. So a d shell's printed occupations add up to more than its ion's count, by about 0.3 for a divalent ion in an oxide, 1 for a trivalent one, 2 for a tetravalent one, and 2 to 4.5 where it is formally empty.", "caveats": ["The reference energies of O₂, F₂, Cl₂ and each metal with a U, and most values of U, were fitted to measured formation enthalpies, which may have included this crystal's."]}, "caution": "Some of these results are doubtful; see the notes after them.", "structure": {"cell": {"a": 5.553, "b": 6.854, "c": 6.966, "alpha": 63.31, "beta": 71.54, "gamma": 76.48}, "sites": [["V", "2i", 0.193, 0.0972, 0.2565], ["V", "2i", 0.1868, 0.102, 0.7542], ["V", "2i", 0.2754, 0.6319, 0.5925], ["V", "2i", 0.2776, 0.6259, 0.0893], ["O", "2i", 0.03, 0.1689, 0.0155], ["O", "2i", 0.0852, 0.4001, 0.2513], ["O", "2i", 0.1656, 0.7726, 0.302], ["O", "2i", 0.2008, 0.944, 0.5727], ["O", "2i", 0.3576, 0.3294, 0.5929], ["O", "2i", 0.4041, 0.525, 0.8496], ["O", "2i", 0.4528, 0.8902, 0.8708]], "relaxed_in": "r²SCAN+U (U = 1 eV on V)", "starting_structure": "a measured one from the Crystallography Open Database", "before_relaxation": {"space_group": "P-1", "cell": {"a": 5.514, "b": 6.797, "c": 7.004, "alpha": 63.97, "beta": 70.7, "gamma": 75.46}, "sites": [["V", "2i", 0.1816, 0.0997, 0.2593], ["V", "2i", 0.1856, 0.104, 0.7573], ["V", "2i", 0.2655, 0.6385, 0.5852], ["V", "2i", 0.296, 0.6242, 0.0789], ["O", "2i", 0.0247, 0.1714, 0.0194], ["O", "2i", 0.092, 0.4056, 0.254], ["O", "2i", 0.1695, 0.7746, 0.2974], ["O", "2i", 0.2045, 0.95, 0.5675], ["O", "2i", 0.3571, 0.328, 0.5918], ["O", "2i", 0.3945, 0.5276, 0.8405], ["O", "2i", 0.4582, 0.8896, 0.8714]]}}, "values": {"volume_Å3_per_atom": 10.15, "density_g_per_cm3": 4.69, "formation_energy_eV_per_atom": -2.507, "band_gap_eV": 0.28, "least_direct_gap_eV": 0.4, "magnetic_order": "ferromagnetic", "net_spin_moment_μB_per_formula_unit": 6.0, "largest_atomic_spin_moment_μB": 1.43}, "measured": ["Measured at an unlisted temperature: a = 5.514 Å, b = 6.797 Å, c = 7.004 Å, α = 63.97°, β = 70.70° and γ = 75.46° (Marezio et al., Journal of Solid State Chemistry 6, 419, 1973; COD 1528718). The relaxed volume is 1.1% larger. In the measured cell, the relaxed fractional coordinates put every atom within 0.11 Å of its measured place."], "notes_on_the_results": {"notes": ["Relaxed V₄O₇: space group P-1, 22 atoms in the primitive cell, 10.15 Å³ per atom, 4.69 g/cm³", "Neighbours: V1 and V3 have 6 O at 1.89 to 2.15 Å [VO₆ octahedron, uneven bonds, angles 76 to 107°]. V2 and V4 have 6 O at 1.74 to 2.15 Å [VO₆ octahedron, uneven bonds, angles 76 to 110°]. O1, O3 and O4 have 4 V at 1.96 to 2.15 Å. O2, O6 and O7 have 3 V at 1.80 to 2.01 Å. O5 has 3 V (1 at 1.74, 1 at 2.01 and 1 at 2.04 Å). The shortest V–V distance is 2.80 Å.", "Formation energy: −2.507 eV per atom, from V's fitted energy and O₂'s fitted energy.", "Magnetism: ferromagnetic, with a net moment of 6.00 μB per formula unit (μ₀M = 0.626 T). The moments within atomic spheres, whose radii are about 0.4 of each atom's shortest bond and so grow with it, are V1 1.43, V2 0.89, V3 1.43, V4 0.96, O1 −0.03, O2 −0.09, O5 −0.08, O6 −0.04, O7 −0.05 μB.", "This is the lowest state found from 45 collinear starts. On the structure relaxed from parallel spins, rougher runs with fewer k-points give the states these energies in meV per V, by the share of pairs that are opposed: parallel, 0; none of V1–V2 at 2.80 Å, none of V4–V4 at 2.94 Å, all of V3–V3 at 3.02 Å, half of V1–V3 at 3.02 Å, all of V2–V3 at 3.48 Å, none of V3–V4 at 3.48 Å and none of V1–V4 at 3.71 Å, +8.2; all of V1–V2 at 2.80 Å, none of V4–V4 at 2.94 Å, none of V3–V3 at 3.02 Å, half of V1–V3 at 3.02 Å, none of V2–V3 at 3.48 Å, none of V3–V4 at 3.48 Å and none of V1–V4 at 3.71 Å, +8.4. With each relaxed and with the full k-points, the best other state of short period lies 6.8 meV per V higher. An order that turns over less often, as with two layers up and two down, or unevenly, as with one spin in four, lies closer to parallel spins, at +5.7 meV per V with the full k-points, but isn't counted as the best other state. The list leaves out further states, from +12.2 up.", "Occupations of the d shells' natural orbitals, out of 1 for each spin, with U = 1 eV on V: V1, majority 0.96, 0.91, 0.28, 0.23, 0.21 and minority 0.22, 0.20, 0.12, 0.08, 0.07; V2, majority 0.96, 0.37, 0.32, 0.30, 0.26 and minority 0.29, 0.26, 0.18, 0.15, 0.10; V3, majority 0.95, 0.91, 0.28, 0.24, 0.18 and minority 0.23, 0.20, 0.10, 0.08, 0.07; V4, majority 0.97, 0.38, 0.35, 0.30, 0.23 and minority 0.28, 0.26, 0.15, 0.14, 0.08.", "These electrons may settle in several states, and this is the lowest that a search found in this cell.", "Band gap (r²SCAN+U): 0.28 eV, indirect, from the zone-boundary point k = (0, 0, 0.5) to the zone-boundary point k = (0.5, 0, 0). Both edges belong to the majority spin. The least direct gap within one spin is 0.40 eV, at the zone-boundary point k = (0, 0, 0.5). Here k is in the reciprocal axes of the conventional cell."]}, "run_times": {"this_calculation": ["The learned potential PET-OMat, first guess at the structure, which DFT may not use (22 atoms): 8 s on 4 vCPUs (Intel Xeon).", "r²SCAN+U single point, 2 runs (22 atoms): 22 s (64 k-points, light settings) and 83 s (48 k-points, spin-polarised) on 4 vCPUs.", "r²SCAN+U single point, 58 runs (spin-polarised): from 9 s (22 atoms, 36 k-points, light settings) to 7.6 min (44 atoms, 144 k-points) on 16 vCPUs, summing to 59 min.", "r²SCAN+U search for the lowest filling of the orbitals, 2 runs (22 atoms, 12 k-points, spin-polarised, light settings): 14 to 74 s each on 4 vCPUs (AMD EPYC).", "r²SCAN+U relaxation, 12 runs (spin-polarised): from 3.0 min (22 atoms, 96 k-points, 9 steps) to 17 min (44 atoms, 60 k-points, 10 steps) on 16 vCPUs, summing to 93 min.", "r²SCAN+U single point with band energies, 2 runs (22 atoms, 288 k-points, spin-polarised): 1.9 min (bands at 316 k-points) and 1.9 min (bands at 29 k-points) on 16 vCPUs (AMD EPYC).", "Together these used 42 vCPU-hours."]}}